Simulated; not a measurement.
{"formula": "Zr2As3Se", "space_group": "P4mm", "property": "Bader charges", "method": {"name": "r²SCAN, with Bader's analysis of the density", "program": "our DFT code", "known_error": "In our tests on over 100 crystals, our DFT code's and VASP's mean charges of an element differed by 0.01 e in the median, and by about 0.3 e at most, in perchlorates, where our DFT code's match a calculation with all the electrons."}, "notes": ["Sites are numbered by element in the order of the structure's list, and are given only where an element's atoms differ by 0.05 e or more.", "A Bader charge is not an oxidation state: in a salt it's usually smaller, and in an alloy it also counts how the atoms share the space.", "Our own script averages the atoms' charges, and gives any maximum of the density on a bond between two like atoms of a non-metal or metalloid to those atoms.", "Electrons between the atoms, as in an electride, count as an atom's unless the density has a maximum there."], "values": {"mean_charges_e": {"Zr": 1.79, "As": -0.83, "Se": -1.1}, "charges_of_unlike_sites_e": {"As1": -1.22, "As2": -0.63}, "mean_basin_volumes_Å3": {"Zr": 13.7, "As": 21.7, "Se": 24.6}}, "structure": {"cell": {"a": 3.804, "c": 8.093}, "sites": [["Zr", "1a", 0, 0, 0], ["Zr", "1b", 0.5, 0.5, 0.4695], ["As", "1a", 0, 0, 0.3575], ["As", "2c", 0.5, 0, 0.7363], ["Se", "1b", 0.5, 0.5, 0.1137]], "relaxed_in": "r²SCAN", "starting_structure": "a calculated one from the Materials Project"}, "ground_state": {"method": "r²SCAN", "program": "our DFT code", "energy_above_hull_meV_per_atom": 37, "magnetic_order": "none"}, "run_times": {"this_property": ["Our DFT code, r²SCAN single point with Bader charges (6 atoms, 726 k-points): 29 s on 4 vCPUs (AMD EPYC)."]}}